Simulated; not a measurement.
{"formula": "K2NiAs2", "space_group": "Cmcm", "property": "relaxed structure and formation energy", "method": {"name": "r²SCAN+rVV10", "program": "dft", "known_error": "On compounds with a large volume per atom in our tests, it missed measured formation enthalpies by 0.06 eV per atom and volumes by 1.7% on average. Its competing phases and elements may have used any of our builds. Put on one zero, their energies agreed within 0.13 meV per atom in nine of ten, but about one magnetic run in fifty ended in another state."}, "notes": ["A learned potential took the relaxation's first steps, and DFT finished it. No distortion of lower symmetry was looked for, except any that an order of spins or orbitals brings, so the crystal may be unstable against one.", "The hull is built from a list of measured and predicted phases of these elements, in the same method. Most of those were relaxed by a learned potential and then loosely by DFT, which in a few left the potential's cell as it was.", "In our tests the cohesive energies of 22 transition metals missed by 0.4 eV per atom on average, and a compound carries its elements' errors in proportion.", "A label such as K1 counts that element's sites, in the structure's order.", "The formation energy is relative to bcc K, ferromagnetic fcc Ni and grey As.", "Our list of phases has no other structure of this formula, so none was compared."], "caution": "Some of these results are doubtful; see the notes after them.", "values": {"formation_energy_eV_per_atom": -0.525, "energy_above_hull_meV_per_atom": 0, "cohesive_energy_eV_per_atom": 3.1, "band_gap_eV": 0.33, "gap_is_direct": true, "least_direct_gap_eV": 0.33, "density_g_per_cm3": 3.71, "volume_Å3_per_atom": 25.65, "magnetic_order": "none", "dimensions_of_bonding": 3, "is_polar": false, "nearest_neighbours_Å": {"Ni–As": 2.34, "K–Ni": 3.19, "K–As": 3.34}, "neighbours": {"K1": "2 Ni at 3.19 Å, 6 As (2 at 3.34 and 4 at 3.41 Å) and 4 K (2 at 3.64 and 2 at 3.97 Å)", "K2": "6 As (2 at 3.37 and 4 at 3.52 Å), 6 K (2 at 3.64, 2 at 3.80 and 2 at 3.97 Å) and 4 Ni at 3.78 Å", "Ni": "4 As at 2.34 Å, 2 Ni at 2.84 Å and 2 K at 3.19 Å", "As": "2 Ni at 2.34 Å, 1 As at 2.42 Å and 6 K at 3.34 to 3.52 Å"}, "lowest_mixture_of_other_formulas": [{"formula": "K5As4", "space_group": "C2/m", "share_of_atoms": 0.675, "formation_energy_eV_per_atom": -0.586, "structure_is_from": "the Materials Project"}, {"formula": "KNi8As4", "space_group": "I4/m", "share_of_atoms": 0.325, "formation_energy_eV_per_atom": -0.34, "structure_is_from": "our own calculations"}], "energy_above_that_mixture_meV_per_atom": -19}, "measured": ["Measured at an unlisted temperature: a = 6.606 Å, b = 13.867 Å and c = 5.745 Å (Zeitschrift für Kristallographie 193, 293, 1990; COD 8104514). The relaxed volume is 2.5% smaller. In the measured cell, the relaxed fractional coordinates put every atom within 0.02 Å of its measured place.", "Measured: volume 26.32 Å³/atom (diffraction)."], "structure": {"cell": {"a": 6.54, "b": 13.788, "c": 5.689}, "sites": [["K", "4c", 0, 0.2073, 0.25], ["K", "4c", 0, 0.5914, 0.25], ["Ni", "4a", 0, 0, 0], ["As", "8g", 0.185, 0.8978, 0.25]], "relaxed_in": "r²SCAN+rVV10", "before_relaxation": {"source": "a measured one from the Crystallography Open Database", "space_group": "Cmcm", "cell": {"a": 6.606, "b": 13.867, "c": 5.745}, "sites": [["K", "4c", 0, 0.2085, 0.25], ["K", "4c", 0, 0.5911, 0.25], ["Ni", "4a", 0, 0, 0], ["As", "8g", 0.1834, 0.8975, 0.25]]}}, "notes_on_the_results": {"notes": ["With a gap as narrow as this crystal's, r²SCAN+rVV10 can put the wrong valley lowest, as it does in Ge.", "Through its 4 As, Ni shares edges with 2 Ni. That count leaves out K.", "The relaxed crystal is itself among the listed phases, one from the Materials Project, and the Materials Project or the COD lists a sample in its space group.", "No moments survive from a start with parallel spins.", "The band gap is direct, at a point near k = (0.49, 0, 0). The valence bands are as high at the zone-boundary point k = (0, 1, 0), to within 0.01 eV. Here k is in the reciprocal axes of the conventional cell.", "In r²SCAN+rVV10, a gap as narrow as this crystal's is often half the real one, or less."]}, "run_times": {"relaxation_and_ground_state": ["r²SCAN+rVV10 single point, 5 runs (10 atoms): from 9 s (48 k-points, light settings) to 17 s (192 k-points) on 4 vCPUs (AMD EPYC), summing to 66 s.", "r²SCAN+rVV10 relaxation (10 atoms, 80 k-points, 6 steps): 10 s on 16 vCPUs (AMD EPYC).", "r²SCAN+rVV10 single point with band energies (10 atoms, 96 k-points, bands at 95 k-points): 7 s on 16 vCPUs (AMD EPYC).", "r²SCAN+rVV10 single point with band energies (10 atoms, 96 k-points, bands at 12 k-points): 12 s on 4 vCPUs (AMD EPYC).", "Together these used 9.7 vCPU-minutes."]}}